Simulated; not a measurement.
{"material": "amorphous SiO₂/largely crystalline HfO₂ with an oxide layer of 50% In and 50% Sc", "family": "dipole layers between amorphous silica and largely crystalline hafnia", "design": {"dopant": "In", "codopant": "Sc", "share": 50}, "added_cations_1e14_per_cm2": {"In": 3.63, "Sc": 3.63}, "method": "Learned potentials made this structure. NEP89 quenched the two films, and PET-MAD relaxed them, and then, with every mass set to 25 u, melted the middle of the stack at 5000 K, held it at 3200 K for 4.5 ps, cooled it to 1400 K in 9 ps and then to 100 K, and relaxed it. r²SCAN at 500 eV (PAW, Γ point, dipole correction) then relaxed it for up to 12 steps, towards 0.12 eV/Å. Atoms tagged 0 stayed where the potentials put them, and those tagged 2 moved as one body. The undoped stacks' and crystalline oxides' values were calculated beforehand in the DFT code, with the same PAW files. A threshold shift is the vacuum step of a blank, which is the same stack with a layer of HfO₂, less this stack's.", "check_against_measurements": "This method missed its check: for six elements, differences between mean shifts were 0.32 V off, where 0.25 was allowed and predicting no change gives 0.44. That supports a large change's direction, and not its size. The other quantities are unchecked. No measured shift was compared for In. Measured with Sc alone, in other stacks: −0.05 V for a whole film of its oxide, with fixed charge taken out (Adachi et al., ECS Transactions 11(4), 157, 2007).", "limits": "There is no silicon channel, gate metal or fixed charge, and the layer was put at the interface by hand. The potentials have no explicit long-range electrostatics. PET-MAD's energies favour large dipoles more than r²SCAN's do, so it probably exaggerates differences between layers. The slab's free faces can set its gap. The melt's height is fixed by an assumed volume for each oxide, which the added thickness mostly repeats.", "note": "This is one small glass. Its step scatters from glass to glass by 0.6 to 1.2 V, depending on the layer, so only the mean of many is a prediction. A state's shares are as the DFT code divides it among the atoms, and another division would give other shares.", "zero_of_the_shifts": "The blank only adds HfO₂ to HfO₂, which should shift nothing, yet its vacuum step lies 0.26 ± 0.05 V from that of the stack with no layer, for an unknown cause. So the zero of these shifts is unsure by about that much, and those from the blank were mostly more negative than the measured ones. This layer's mean shift is negative from the blank and positive from the stack with no layer, so the calculation doesn't show which way it moves a threshold.", "threshold_shift_of_all_cells_V": {"mean": -0.08, "standard_error": 0.066, "cells": 127, "mean_from_the_stack_with_no_layer": 0.192}, "r2SCAN": {"vacuum_step_hafnia_less_silica_eV": -1.405, "slab_gap_eV": 3.268, "highest_filled_state_shares": {"O": 0.95, "Si": 0.05, "Hf": 0.0, "In": 0.0, "Sc": 0.0}, "lowest_empty_state_shares": {"O": 0.49, "Si": 0.01, "Hf": 0.07, "In": 0.37, "Sc": 0.06}, "threshold_shift_V": -0.297, "largest_force_left_eV_per_angstrom": 0.466, "dopants": {"In": {"effective_coordination_number": 4.36, "oxygen_bond_angstrom": 2.137, "share_of_its_oxygens_on_Si": 0.19, "share_of_its_oxygens_on_Hf": 0.69}, "Sc": {"effective_coordination_number": 4.84, "oxygen_bond_angstrom": 2.059, "share_of_its_oxygens_on_Si": 0.18, "share_of_its_oxygens_on_Hf": 0.71}}, "Si_O_Si_bridges": 46, "oxygens_on_one_Si": 5, "O_O_bonds": 0}, "structure_from_the_learned_potentials": {"cell_angstrom": [10.5, 10.5, 29.0], "elements": "O O O O O Si Si Si Si O Si Si O O O O O O O O Si Si O O Si Si O O O O Si O O Si Si O O Si O O Si Si Si Si O Si O O O O O O Si Si O O O Si O O O O O Si O O O O O Si O O Hf O Hf Hf Hf Hf O O O O O O O O O O O Hf O O O O O O O O O O O O O O Hf Hf Hf O O O O O Hf Hf Hf O O O O O Hf Hf Hf Hf Hf Hf O Hf O Hf Hf O O O O O Hf Hf O O Hf O O O O O O O O In Sc O O Sc O Sc In O O O O In In Sc", "tags": "01101001111001001110010101100011110000111111101110000111000000000011100122111121112121122122212112121221121221212121121212212222112211112122211211111111111111111111", "positions_angstrom": [[1.5, 6.109, 8.703], [0.135, 1.657, 11.592], [3.538, 9.396, 13.82], [9.453, 1.032, 5.376], [8.951, 5.129, 14.788], [4.208, 8.184, 6.382], [9.647, 2.476, 6.171], [0.582, 8.459, 11.088], [3.474, 8.772, 12.334], [4.049, 9.712, 11.113], [8.535, 3.801, 9.357], [3.072, 6.487, 8.57], [7.533, 4.379, 8.073], [6.754, 3.379, 16.168], [8.498, 3.562, 5.758], [2.8, 2.696, 7.696], [2.012, 1.83, 9.846], [1.434, 3.829, 11.679], [5.801, 5.565, 11.21], [9.347, 2.106, 7.734], [7.524, 4.675, 6.486], [0.844, 2.748, 10.614], [7.769, 8.031, 7.815], [2.555, 2.435, 13.663], [6.704, 9.218, 7.845], [0.412, 7.281, 9.0], [10.172, 7.389, 13.682], [3.265, 4.152, 5.611], [8.193, 6.123, 6.102], [9.105, 8.671, 5.575], [2.373, 3.92, 13.045], [6.994, 3.422, 12.158], [9.27, 0.332, 9.813], [7.144, 2.014, 11.313], [9.963, 10.041, 5.888], [0.976, 9.902, 5.368], [5.645, 8.907, 6.66], [2.952, 1.328, 8.56], [5.86, 1.074, 11.007], [1.892, 4.842, 14.35], [8.816, 6.583, 13.955], [4.283, 5.996, 11.524], [9.555, 0.499, 11.382], [7.233, 5.006, 11.665], [10.272, 7.102, 10.537], [2.338, 2.895, 6.139], [10.118, 9.553, 11.817], [3.588, 6.44, 10.122], [8.253, 4.984, 10.426], [3.351, 7.867, 7.735], [0.69, 3.065, 6.007], [9.98, 10.101, 7.51], [4.397, 5.188, 6.249], [5.104, 10.438, 10.105], [5.97, 9.286, 9.332], [7.864, 6.05, 12.733], [5.934, 4.643, 6.046], [2.359, 10.478, 5.984], [3.961, 5.355, 7.818], [3.424, 9.337, 5.562], [2.252, 0.192, 7.616], [2.692, 1.472, 5.389], [4.458, 0.77, 8.824], [8.807, 7.499, 6.708], [10.143, 7.243, 7.571], [4.354, 6.725, 5.635], [1.088, 8.718, 9.51], [10.177, 3.486, 9.662], [7.714, 2.479, 9.857], [9.003, 0.622, 8.292], [7.481, 0.161, 7.862], [5.342, 6.412, 16.028], [3.964, 4.988, 23.203], [5.114, 3.237, 23.628], [8.295, 8.574, 19.541], [5.15, 2.958, 17.633], [0.322, 6.796, 18.221], [0.37, 10.241, 18.115], [10.364, 3.247, 23.632], [0.456, 3.074, 16.17], [4.084, 3.1, 19.449], [1.593, 3.31, 19.903], [2.672, 3.245, 23.578], [9.795, 4.934, 17.916], [5.435, 4.988, 21.814], [9.378, 3.221, 19.758], [9.344, 6.81, 19.648], [5.434, 8.49, 21.811], [10.361, 10.246, 23.626], [5.531, 10.139, 18.234], [7.919, 10.244, 23.577], [7.961, 8.494, 21.62], [5.435, 1.492, 21.809], [6.762, 1.376, 17.918], [2.67, 10.242, 23.574], [9.377, 10.317, 19.637], [1.898, 5.134, 17.732], [2.714, 1.497, 21.619], [1.596, 1.489, 17.981], [2.712, 8.496, 21.614], [2.826, 7.24, 15.533], [5.112, 10.241, 23.624], [5.109, 6.739, 23.626], [4.53, 5.001, 17.949], [5.585, 6.755, 18.347], [1.3, 10.247, 22.101], [2.972, 1.378, 19.49], [7.963, 4.993, 21.622], [10.36, 6.743, 23.628], [6.924, 8.45, 18.054], [7.918, 6.747, 23.577], [9.457, 1.592, 17.829], [6.553, 3.241, 22.102], [8.122, 1.565, 19.515], [1.303, 3.247, 22.103], [4.099, 6.702, 19.771], [6.807, 6.708, 20.008], [7.964, 1.496, 21.621], [6.818, 10.249, 19.937], [7.922, 3.244, 23.579], [3.021, 4.936, 19.486], [3.962, 8.49, 23.2], [9.212, 8.494, 23.205], [8.241, 4.977, 19.497], [6.549, 6.74, 22.102], [9.216, 4.993, 23.206], [2.668, 6.746, 23.57], [3.968, 1.49, 23.202], [1.584, 6.657, 19.928], [0.301, 3.179, 18.27], [6.551, 10.242, 22.102], [0.184, 8.496, 21.815], [4.34, 8.405, 17.903], [6.877, 3.321, 19.832], [1.541, 10.263, 19.913], [0.268, 6.826, 16.23], [9.216, 1.496, 23.206], [2.953, 8.434, 19.521], [0.186, 1.499, 21.815], [2.713, 4.99, 21.617], [1.298, 6.744, 22.099], [9.486, 8.651, 17.723], [5.917, 9.734, 16.129], [0.184, 4.995, 21.813], [1.9, 8.38, 12.037], [7.22, 5.544, 17.808], [3.645, 4.785, 12.415], [4.308, 7.364, 12.414], [8.187, 1.016, 12.089], [1.12, 8.358, 15.029], [0.278, 4.953, 15.558], [1.53, 8.51, 18.094], [4.1, 10.155, 19.76], [7.864, 8.957, 16.197], [1.2, 10.288, 15.974], [3.389, 5.34, 16.114], [2.09, 1.806, 15.602], [4.217, 1.15, 17.754], [8.632, 0.055, 15.469], [7.799, 7.336, 15.013], [3.721, 3.248, 16.232], [8.037, 1.782, 16.17], [4.501, 8.409, 15.434], [7.12, 5.382, 15.876]]}, "structure_after_r2SCAN": {"cell_angstrom": [10.5, 10.5, 29.0], "elements": "O O O O O Si Si Si Si O Si Si O O O O O O O O Si Si O O Si Si O O O O Si O O Si Si O O Si O O Si Si Si Si O Si O O O O O O Si Si O O O Si O O O O O Si O O O O O Si O O Hf O Hf Hf Hf Hf O O O O O O O O O O O Hf O O O O O O O O O O O O O O Hf Hf Hf O O O O O Hf Hf Hf O O O O O Hf Hf Hf Hf Hf Hf O Hf O Hf Hf O O O O O Hf Hf O O Hf O O O O O O O O In Sc O O Sc O Sc In O O O O In In Sc", "tags": "01101001111001001110010101100011110000111111101110000111000000000011100122111121112121122122212112121221121221212121121212212222112211112122211211111111111111111111", "positions_angstrom": [[1.5, 6.109, 8.703], [0.159, 1.678, 11.609], [3.621, 9.453, 13.602], [9.453, 1.032, 5.376], [9.299, 5.009, 14.074], [4.208, 8.184, 6.382], [9.647, 2.476, 6.171], [0.33, 8.164, 11.339], [3.467, 8.747, 12.159], [3.92, 9.668, 10.915], [8.566, 3.685, 9.266], [3.072, 6.487, 8.57], [7.533, 4.379, 8.073], [7.08, 3.278, 15.493], [8.498, 3.562, 5.758], [2.8, 2.696, 7.696], [2.004, 1.739, 9.828], [1.563, 3.858, 11.418], [5.864, 5.626, 10.809], [9.347, 2.106, 7.734], [7.524, 4.675, 6.486], [0.858, 2.691, 10.539], [7.769, 8.031, 7.815], [2.869, 2.32, 13.135], [6.704, 9.218, 7.845], [0.374, 7.254, 9.035], [10.291, 7.294, 12.844], [3.265, 4.152, 5.611], [8.193, 6.123, 6.102], [9.105, 8.671, 5.575], [2.625, 3.831, 12.664], [6.835, 3.41, 11.982], [9.317, 0.362, 9.808], [7.103, 1.971, 11.225], [9.963, 10.041, 5.888], [0.976, 9.902, 5.368], [5.645, 8.907, 6.66], [2.952, 1.328, 8.56], [5.854, 0.968, 11.006], [2.18, 4.727, 13.968], [9.014, 6.476, 13.372], [4.413, 6.048, 11.341], [9.583, 0.498, 11.388], [7.172, 4.94, 11.426], [10.02, 6.959, 10.414], [2.338, 2.895, 6.139], [10.053, 9.542, 11.85], [3.563, 6.569, 10.096], [8.348, 4.836, 10.375], [3.351, 7.867, 7.735], [0.69, 3.065, 6.007], [9.98, 10.101, 7.51], [4.397, 5.188, 6.249], [5.084, 10.397, 10.052], [5.969, 9.25, 9.319], [7.676, 6.003, 12.54], [5.934, 4.643, 6.046], [2.359, 10.478, 5.984], [3.961, 5.355, 7.818], [3.424, 9.337, 5.562], [2.252, 0.192, 7.616], [2.692, 1.472, 5.389], [4.458, 0.77, 8.824], [8.807, 7.499, 6.708], [10.143, 7.243, 7.571], [4.354, 6.725, 5.635], [1.034, 8.572, 9.774], [10.197, 3.388, 9.592], [7.672, 2.4, 9.756], [9.003, 0.622, 8.292], [7.481, 0.161, 7.862], [5.678, 6.302, 15.363], [4.266, 4.896, 22.497], [5.416, 3.145, 22.922], [8.613, 8.483, 18.86], [5.486, 2.862, 16.973], [0.625, 6.745, 17.511], [0.672, 10.17, 17.454], [10.666, 3.154, 22.926], [0.674, 2.916, 15.519], [4.38, 3.007, 18.773], [1.887, 3.239, 19.222], [2.974, 3.152, 22.873], [10.115, 4.849, 17.177], [5.737, 4.896, 21.108], [9.664, 3.144, 19.058], [9.653, 6.711, 18.931], [5.736, 8.398, 21.106], [10.663, 10.153, 22.921], [5.857, 10.05, 17.545], [8.221, 10.152, 22.872], [8.263, 8.401, 20.914], [5.737, 1.399, 21.103], [7.11, 1.259, 17.201], [2.971, 10.149, 22.869], [9.675, 10.228, 18.996], [2.173, 5.043, 17.043], [3.015, 1.404, 20.914], [1.932, 1.431, 17.314], [3.014, 8.403, 20.909], [3.165, 7.113, 15.022], [5.413, 10.148, 22.918], [5.411, 6.646, 22.921], [4.841, 4.902, 17.291], [5.907, 6.649, 17.661], [1.602, 10.154, 21.396], [3.307, 1.279, 18.81], [8.264, 4.9, 20.916], [10.662, 6.65, 22.922], [7.246, 8.348, 17.386], [8.22, 6.654, 22.872], [9.78, 1.465, 17.185], [6.855, 3.148, 21.396], [8.422, 1.461, 18.819], [1.605, 3.154, 21.398], [4.406, 6.611, 19.077], [7.118, 6.596, 19.312], [8.266, 1.404, 20.915], [7.121, 10.164, 19.243], [8.223, 3.152, 22.873], [3.32, 4.845, 18.792], [4.264, 8.397, 22.494], [9.514, 8.401, 22.5], [8.541, 4.893, 18.79], [6.851, 6.648, 21.397], [9.517, 4.9, 22.5], [2.97, 6.653, 22.865], [4.269, 1.398, 22.497], [1.882, 6.574, 19.218], [0.597, 3.078, 17.61], [6.852, 10.149, 21.396], [0.486, 8.403, 21.11], [4.668, 8.313, 17.214], [7.158, 3.225, 19.106], [1.856, 10.176, 19.218], [0.531, 6.814, 15.485], [9.518, 1.403, 22.501], [3.268, 8.338, 18.82], [0.487, 1.407, 21.11], [3.015, 4.898, 20.912], [1.6, 6.652, 21.393], [9.814, 8.584, 17.074], [6.259, 9.644, 15.466], [0.486, 4.902, 21.108], [1.87, 8.281, 12.163], [7.518, 5.419, 17.116], [3.891, 4.74, 12.131], [4.438, 7.396, 12.287], [8.199, 1.085, 12.046], [1.569, 8.353, 14.486], [0.511, 4.844, 15.052], [1.854, 8.424, 17.392], [4.416, 10.046, 19.075], [8.216, 8.934, 15.565], [1.422, 10.247, 15.405], [3.672, 5.218, 15.488], [2.395, 1.673, 15.038], [4.552, 1.056, 17.094], [8.995, -0.012, 14.775], [8.241, 7.233, 14.581], [4.032, 3.129, 15.619], [8.421, 1.725, 15.453], [4.859, 8.267, 14.864], [7.389, 5.261, 15.165]]}, "run_times": ["melt and quench of 2 cells with the learned potential PET-MAD, 64 runs (164 atoms): 2,557 to 7,213 s each on 4 vCPUs (AMD EPYC, Intel Xeon).", "r²SCAN relaxation, 128 runs (164 atoms): 101 to 719 s each on 16 vCPUs (AMD EPYC, Intel Xeon).", "HSE06 single point, 4 runs (164 atoms): 594 to 761 s each on 16 vCPUs (AMD EPYC, Intel Xeon)."]}